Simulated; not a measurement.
{"formula": "Ni3RuB2", "space_group": "C2/m", "property": "optical response and colour of a metal", "method": {"name": "r²SCAN", "program": "dft", "known_error": "In our tests on 21 metals, its reflectance near 633 nm missed the measured one by 4 percentage points in the median, but by 19 to 28 in copper, TiN and AuAl₂, and in an earlier test by 38 in VN."}, "notes": ["The spectrum is that of independent particles, without local fields or spin–orbit coupling. The free electrons' damping isn't calculated, but taken as 0.1 eV. The transitions between bands are smeared by 0.1 eV, and their lifetimes, which would smooth peaks and dips, are left out.", "A reflectance is a flat surface's at normal incidence, and the colour is that of its mirror reflection in daylight. They and ε are means over polarisations. The film is free-standing and has that mean ε, and the sunlight is AM1.5G. The sphere is far smaller than the wavelength, and a value for a range is a mean over photon energy.", "The lowest plasmon is taken as the first energy at which ε₁ rises through zero with an ε₂ under 2, or under 5 if that zero is sharp."], "values": {"unscreened_plasma_energy_of_free_electrons_eV": 2.89, "least_unscreened_plasma_energy_over_polarisations_eV": 2.19, "polarisation_of_plasmon_and_onset": "in the direction in which the crystal conducts best", "lowest_plasmon_eV": null, "interband_onset_eV": null, "reflectance_percent": {"450 nm": 44, "550 nm": 51, "633 nm": 59, "650 nm": 61}, "permittivity_at_633_nm": {"ε1": -6.3, "ε2": 17}, "interband_ε2": {"0.5 eV": 103, "0.75 eV": 65, "1 eV": 54, "1.25 eV": 41, "1.5 eV": 31, "2 eV": 16, "3 eV": 13, "5 eV": 8.9}, "plasmonic_quality_−ε1/ε2_at_633_nm": 0.37, "colour_CIELAB": {"L*": 77, "a*": 3, "b*": 8, "C*": 9}, "sunlight_absorbed_by_an_opaque_piece_percent": 39, "daylight_through_a_10_nm_film_percent": 29, "width_of_hyperbolic_range_eV": 0.0, "absorption_of_a_small_sphere_in_water_um2_per_um3": {"400 to 700 nm": 17, "700 to 1350 nm": 4.1}, "mean_interband_ε2_from_800_to_2500_nm": 55}, "structure": {"cell": {"a": 13.508, "b": 2.841, "c": 6.192, "beta": 109.44}, "sites": [["Ni", "4i", 0.0195, 0, 0.3117], ["Ni", "4i", 0.3242, 0, 0.5571], ["Ni", "4i", 0.407, 0, 0.9717], ["Ru", "4i", 0.1934, 0, 0.8096], ["B", "4i", 0.1856, 0, 0.2206], ["B", "4i", 0.4312, 0, 0.396]], "relaxed_in": "r²SCAN", "starting_structure": "a calculated one from the Alexandria database"}, "ground_state": {"method": "r²SCAN", "program": "dft", "energy_above_hull_meV_per_atom": 80, "magnetic_order": "none"}, "notes_on_the_results": {"notes": ["The free electrons' plasma energy is 2.89 eV (3.4 along b, 2.9 nearly perpendicular to the bc plane and 2.2 at 5° from c). The plasmon is given for light polarised in the direction in which the crystal conducts best. That polarisation's ε₁ first rises through zero at 2.72 eV, but with an ε₂ of 15 that is too damped to count as a plasmon. That polarisation has no plasmon up to 24 eV.", "For light polarised in the direction in which the crystal conducts best, the ε₂ of the transitions between bands is already over 1 at 0.3 eV, the lowest energy that is looked at, so no onset is given.", "At 633 nm, depending on the polarisation, the reflectance runs from 55 to 63%, a contrast of 8 points.", "The absorption of a small sphere of it in water has no strong, clear peak between 0.5 and 5 eV, but rises to 56 μm² per μm³ by 5 eV. The sphere's plasmon needs ε₁ near −3.5 and a small ε₂.", "From 2.73 eV to 5.13 eV, ε₁ is negative for one polarisation and positive for another, and that is the widest of several such stretches. But to count as hyperbolic it has to be larger in size than ε₂ in both, and no such range is 0.05 eV wide. Within that stretch it comes nearest at 3.85 eV, where ε is −1.6 + 13i along b and 1.7 + 14i at 45° from c."]}, "run_times": {"this_property": ["r²SCAN single point with independent-particle optics (12 atoms, 525 k-points, 158 bands, k·p interpolation between the k-points): 50 s on 16 vCPUs (AMD EPYC)."]}}